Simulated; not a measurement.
{"formula": "Mn14FeCo", "space_group": "P4/mmm", "property": "relaxed structure and formation energy", "method": {"name": "r²SCAN", "program": "dft", "known_error": "On magnetic metals in our tests, it missed measured formation enthalpies by 0.08 eV per atom and volumes by 2% on average. Its competing phases and elements may have used one too. Put on one zero, their energies agreed within 0.13 meV per atom in nine of ten, but about one magnetic run in fifty ended in another state."}, "notes": ["A learned potential took the relaxation's first steps, and DFT finished it. No distortion of lower symmetry was looked for, except any that an order of spins or orbitals brings, so the crystal may be unstable against one.", "The hull is built from a list of measured and predicted phases of these elements, in the same method. Most of those were relaxed by a learned potential and then loosely by DFT, which in a few left the potential's cell as it was.", "In our tests the cohesive energies of 22 transition metals missed by 0.4 eV per atom on average, and a compound carries its elements' errors in proportion.", "The states at the Fermi level are averaged over about 0.1 eV.", "A label such as Mn1 counts that element's sites, in the structure's order.", "The formation energy is relative to antiferromagnetic δ-Mn (lower in r²SCAN than its usual form), ferromagnetic bcc Fe and ferromagnetic fcc Co (lower in r²SCAN than its usual form).", "r²SCAN puts the magnetic metals Cr, Fe and Co too low in energy beside many of their compounds, so one that has been made can seem unstable, most of all where that element is among its competing phases. In our tests, the formation energies of CoSb, Co₂P, Zr₂Co, HfCo₂, FeGe, FeSi and Cr₃Si lay about 0.1 to 0.2 eV per atom above measured ones, but those of Pt's alloys with Cr or Fe (CrPt₃, FePt, FePt₃ and Fe₃Pt) lay about as far below.", "A non-collinear magnetic order, of which none was calculated, may be lower.", "r²SCAN can give a metal moments that are too large, or that the real one lacks, and can choose the wrong order.", "r²SCAN's large moments on Mn made several metals' volumes over 5% too large in our tests."], "values": {"formation_energy_eV_per_atom": 0.016, "energy_above_hull_meV_per_atom": 59, "cohesive_energy_eV_per_atom": 3.4, "band_gap_eV": 0.0, "states_at_fermi_level_per_eV_per_atom": 0.62, "unenhanced_sommerfeld_coefficient_mJ_per_K2_per_mol_of_atoms": 1.46, "density_g_per_cm3": 6.67, "volume_Å3_per_atom": 13.75, "magnetic_order": "ferrimagnetic", "kind_of_order_is_decided_in_this_method": true, "net_moment_μB_per_formula_unit": 9.83, "dimensions_of_bonding": 3, "is_polar": false, "nearest_neighbours_Å": {"Mn–Co": 2.62, "Mn–Fe": 2.62, "Mn–Mn": 2.62}, "neighbours": {"Mn1, Mn2 and Mn4": "12 Mn at 2.71 to 2.75 Å [cuboctahedron]", "Mn3": "8 Mn at 2.62 Å, 2 Fe at 2.75 Å and 2 Co at 2.75 Å [cuboctahedron]", "Mn5": "1 Co at 2.62 Å, 10 Mn at 2.62 to 2.75 Å and 1 Fe at 2.62 Å [cuboctahedron]", "Fe": "12 Mn (8 at 2.62 and 4 at 2.75 Å) [cuboctahedron]", "Co": "12 Mn (8 at 2.62 and 4 at 2.75 Å) [cuboctahedron]"}, "shortest_distances_of_other_pairs_Å": {"Fe–Co": 3.89}, "lowest_mixture_of_other_formulas": [{"formula": "Mn", "share_of_atoms": 0.75}, {"formula": "Mn2Co", "space_group": "I4/mmm", "share_of_atoms": 0.188, "formation_energy_eV_per_atom": -0.227, "structure_is_from": "our own calculations"}, {"formula": "Fe", "share_of_atoms": 0.062}], "energy_above_that_mixture_meV_per_atom": 59}, "structure": {"cell": {"a": 5.495, "c": 7.287}, "sites": [["Mn", "1a", 0, 0, 0], ["Mn", "1c", 0.5, 0.5, 0], ["Mn", "2e", 0, 0.5, 0.5], ["Mn", "2f", 0, 0.5, 0], ["Mn", "8r", 0.2505, 0.2505, 0.259], ["Fe", "1b", 0, 0, 0.5], ["Co", "1d", 0.5, 0.5, 0.5]], "relaxed_in": "r²SCAN", "before_relaxation": {"source": "a calculated one from the Alexandria database", "space_group": "Cmmm", "cell": {"a": 6.988, "b": 7.148, "c": 7.239}, "sites": [["Mn", "2a", 0, 0, 0], ["Mn", "2b", 0.5, 0, 0], ["Mn", "4e", 0.25, 0.25, 0], ["Mn", "4f", 0.25, 0.25, 0.5], ["Mn", "8n", 0, 0.2496, 0.2585], ["Mn", "8o", 0.2498, 0, 0.2553], ["Fe", "2c", 0.5, 0, 0.5], ["Co", "2d", 0, 0, 0.5]]}}, "notes_on_the_results": {"notes": ["The crystal's relaxation began in space group Cmmm with 16 atoms in the primitive cell, and ended within 0.03 Å of the higher symmetry of space group P4/mmm.", "Another structure of this formula, one from Alexandria in space group Cmmm, lies 17 meV per atom below the crystal. That structure has a formation energy of −0.001 eV per atom and 13.9 Å³ per atom, and is listed with 16 atoms in its primitive cell. On its own mesh of k-points, that structure's gap is zero in r²SCAN."]}, "run_times": {"relaxation_and_ground_state": ["The learned potential PET-OMat, first guess at the structure, which DFT may not use (16 atoms): 7 s on 4 vCPUs (AMD EPYC).", "r²SCAN single point, with its SCF unconverged, 6 runs (16 atoms, spin-polarised): from 3.4 min (72 k-points) to 8.1 min (192 k-points, light settings) on 4 vCPUs, summing to 37 min.", "r²SCAN single point, with its SCF unconverged (16 atoms, 192 k-points, spin-polarised, light settings): 4.2 min on 16 vCPUs (AMD EPYC).", "r²SCAN single point, 28 runs (16 atoms, spin-polarised): from 33 s to 6.8 min (both of those: 192 k-points, light settings) on 16 vCPUs (AMD EPYC), summing to 1.7 h.", "r²SCAN single point, 7 runs (16 atoms, 192 k-points, spin-polarised, light settings): 68 s to 3.1 min each on 4 vCPUs, summing to 14 min.", "r²SCAN single point, 2 runs (16 atoms, 192 k-points, spin-polarised, light settings): 1.9 to 3.5 min each on 32 vCPUs (AMD EPYC).", "r²SCAN relaxation, 5 runs (16 atoms, spin-polarised): from 38 s (192 k-points, 7 steps) to 4.0 min (192 k-points, 12 steps) on 16 vCPUs (AMD EPYC), summing to 8.3 min.", "r²SCAN single point, 22 runs (16 atoms, 192 k-points, spin-polarised, light settings): 28 to 61 s each on 4 vCPUs, summing to 15 min.", "r²SCAN single point, 53 runs (16 atoms, spin-polarised): from 13 s to 66 s (both of those: 192 k-points, light settings) on 16 vCPUs (AMD EPYC), summing to 23 min.", "r²SCAN single point with band energies (16 atoms, 980 k-points, bands at 188 k-points, spin-polarised): 78 s on 16 vCPUs (AMD EPYC).", "Together these used 44 vCPU-hours."]}}